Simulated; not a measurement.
{"formula": "K2RhAgH6", "space_group": "P-3m1", "property": "spin–orbit splittings at the band edges", "method": {"name": "r²SCAN with spin–orbit coupling", "program": "dft", "known_error": "In our tests on 11 semiconductors with no atom heavier than tellurium, r²SCAN's split-off energies were typically 5% under the measured ones (in Carrier and Wei, arXiv:cond-mat/0403409), while its gaps are usually too narrow, and its spin splittings have had only one test against measurement (Sakano et al., arXiv:1205.3005)."}, "notes": ["The bands, and so the gap, were made self-consistent with spin–orbit coupling, with no atom moved.", "The crystal has an inversion, which with time reversal keeps every level twofold, so no band's spins are split.", "The remaining notes are on the crystal's structure and ground state.", "The gap in r²SCAN is typically 20 to 30% too narrow, by our tests."], "structure": {"cell": {"a": 5.718, "c": 5.306}, "sites": [["K", "2d", "1/3", "2/3", 0.2126], ["Rh", "1a", 0, 0, 0], ["Ag", "1b", 0, 0, 0.5], ["H", "6i", 0.1385, 0.8615, 0.82]], "relaxed_in": "r²SCAN", "starting_structure": "a calculated one from the Alexandria database"}, "values": {"r²SCAN_gap_without_the_coupling_eV": 2.45, "r²SCAN_gap_with_the_coupling_eV": 2.41, "valence_top_at": "A", "conduction_bottom_at": "L", "valence_spin_splitting_meV": 0, "valence_spin_splitting_coefficient_α_eV_Å": 0, "conduction_spin_splitting_meV": 0, "conduction_spin_splitting_coefficient_α_eV_Å": 0}, "ground_state": {"method": "r²SCAN", "program": "dft", "energy_above_hull_meV_per_atom": 14, "magnetic_order": "none"}, "notes_on_the_results": {"notes": ["Without the coupling, neither edge is a threefold level that lies clear of the other bands, so no split-off energy is given."]}, "run_times": {"this_property": ["r²SCAN+SOC single point with band energies (10 atoms, 80 k-points, with a search for the band edges over many further k-points): 6 s on 16 vCPUs (AMD EPYC)."]}}